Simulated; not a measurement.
{"formula": "Ca2Ni4GaSn3", "space_group": "P-4m2", "property": "relaxed structure and formation energy", "method": {"name": "r²SCAN", "program": "dft", "known_error": "On alloys and other crystals with few anions or none in our tests, it missed measured formation enthalpies by 0.05 eV per atom and volumes by 1.5% on average. Its competing phases and elements may have used any of our builds. Put on one zero, their energies agreed within 0.13 meV per atom in nine of ten, but about one magnetic run in fifty ended in another state."}, "notes": ["A learned potential took the relaxation's first steps, and DFT finished it. No distortion of lower symmetry was looked for, except any that an order of spins or orbitals brings, so the crystal may be unstable against one.", "The values with spin–orbit coupling rest on a further run, with no atom moved. All the others leave it out.", "The hull is built from a list of measured and predicted phases of these elements, in the same method. Most of those were relaxed by a learned potential and then loosely by DFT, which in a few left the potential's cell as it was.", "In our tests the cohesive energies of 22 transition metals missed by 0.4 eV per atom on average, and a compound carries its elements' errors in proportion.", "The states at the Fermi level are averaged over about 0.1 eV.", "A label such as Ni1 counts that element's sites, in the structure's order.", "Our list of phases has no other structure of this formula, so none was compared.", "r²SCAN puts grey tin, the reference for Sn, about 0.1 eV per atom too far below white tin, the metal (against the real difference in Mehl et al., arXiv:2010.07168). So a metal's formation energy can be about 0.1 eV too high for each Sn atom, as our fit to measured intermetallics also finds, with a wide scatter. That changes its energy above the hull only where elemental Sn is a competing phase."], "values": {"formation_energy_eV_per_atom": -0.401, "energy_above_hull_meV_per_atom": 58, "cohesive_energy_eV_per_atom": 3.94, "band_gap_eV": 0.0, "states_at_fermi_level_per_eV_per_atom": 0.57, "unenhanced_sommerfeld_coefficient_mJ_per_K2_per_mol_of_atoms": 1.34, "density_g_per_cm3": 6.51, "volume_Å3_per_atom": 18.9, "magnetic_order": "none", "formation_energy_with_spin_orbit_eV_per_atom": -0.401, "band_gap_with_spin_orbit_eV": 0.0, "states_at_fermi_level_with_spin_orbit_per_eV_per_atom": 0.57, "dimensions_of_bonding": 3, "is_polar": false, "nearest_neighbours_Å": {"Ni–Ga": 2.5, "Ni–Sn": 2.5, "Ca–Sn": 3.29}, "neighbours": {"Ca": "6 Sn (4 at 3.29 and 2 at 3.34 Å), 8 Ni (4 at 3.31 and 4 at 3.33 Å) and 2 Ga at 3.34 Å [1 more Sn at 3.84 Å]", "Ni1 and Ni2": "4 Sn at 2.52 Å, 4 Ni at 3.05 Å and 4 Ca at 3.33 Å", "Ni3": "2 Ga at 2.50 Å, 3 Sn (2 at 2.50 and 1 at 2.51 Å) and 4 Ca at 3.31 Å", "Ga": "4 Ni at 2.50 Å, 4 Sn at 3.05 Å and 4 Ca at 3.34 Å [distorted cuboctahedron]", "Sn1": "4 Ni at 2.50 Å, 4 Ga at 3.05 Å and 4 Ca at 3.34 Å [distorted cuboctahedron]", "Sn2": "5 Ni (1 at 2.51 and 4 at 2.52 Å) and 4 Ca at 3.29 Å [1 more Ca at 3.84 Å]"}, "lowest_mixture_of_other_formulas": [{"formula": "CaSn", "space_group": "Cmcm", "share_of_atoms": 0.4, "formation_energy_eV_per_atom": -0.75, "structure_is_from": "the Materials Project"}, {"formula": "Ni3Sn2", "space_group": "Pnma", "share_of_atoms": 0.25, "formation_energy_eV_per_atom": -0.215, "structure_is_from": "the Materials Project"}, {"formula": "Ni3Ga", "space_group": "Pm-3m", "share_of_atoms": 0.2, "formation_energy_eV_per_atom": -0.278, "structure_is_from": "the Materials Project"}, {"formula": "Ni2Ga", "space_group": "Pmma", "share_of_atoms": 0.15, "formation_energy_eV_per_atom": -0.333, "structure_is_by_analogy": true}], "energy_above_that_mixture_meV_per_atom": 58}, "structure": {"cell": {"a": 4.312, "c": 10.165}, "sites": [["Ca", "2g", 0, 0.5, 0.2491], ["Ni", "1a", 0, 0, 0], ["Ni", "1b", 0.5, 0.5, 0], ["Ni", "2g", 0, 0.5, 0.6239], ["Ga", "1c", 0.5, 0.5, 0.5], ["Sn", "1d", 0, 0, 0.5], ["Sn", "2g", 0, 0.5, 0.8711]], "relaxed_in": "r²SCAN", "before_relaxation": {"source": "a calculated one from the Alexandria database", "space_group": "P-4m2", "cell": {"a": 4.422, "c": 9.968}, "sites": [["Ca", "2g", 0, 0.5, 0.2446], ["Ni", "1a", 0, 0, 0], ["Ni", "1b", 0.5, 0.5, 0], ["Ni", "2g", 0, 0.5, 0.6204], ["Ga", "1c", 0.5, 0.5, 0.5], ["Sn", "1d", 0, 0, 0.5], ["Sn", "2g", 0, 0.5, 0.8735]]}}, "notes_on_the_results": {"notes": ["The formation energy is relative to fcc Ca, ferromagnetic fcc Ni, α-Ga and grey Sn.", "No lower state came from starting with parallel or opposed spins."]}, "run_times": {"relaxation_and_ground_state": ["The learned potential PET-OMat, first guess at the structure, which DFT may not use (10 atoms): 14 s on 4 vCPUs (Intel Xeon).", "r²SCAN single point, 9 runs (10 atoms): from 19 s (196 k-points, light settings) to 45 s (486 k-points) on 4 vCPUs (Intel Xeon), summing to 5.0 min.", "r²SCAN single point, 3 runs (20 atoms, spin-polarised, light settings): from 19 s (98 k-points) to 29 s (128 k-points) on 16 vCPUs (AMD EPYC), summing to 68 s.", "r²SCAN relaxation (10 atoms, 196 k-points, 5 steps): 67 s on 4 vCPUs (Intel Xeon).", "r²SCAN single point with band energies (10 atoms, 256 k-points, bands at 126 k-points): 22 s on 16 vCPUs (AMD EPYC).", "r²SCAN single point with density of states (10 atoms, 147 k-points, 1,176-point k-mesh for the density of states): 71 s on 4 vCPUs (Intel Xeon).", "r²SCAN+SOC single point with density of states (10 atoms, 147 k-points, 1,176-point k-mesh for the density of states): 36 s on 16 vCPUs (AMD EPYC).", "Together these used 64 vCPU-minutes."]}}